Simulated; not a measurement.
{"formula": "Cs4AgAuAs2", "space_group": "C2/m", "property": "band gap", "method": {"name": "HSE06, without phonons or spin–orbit coupling, but for the values that name the coupling", "program": "dft", "known_error": "In our tests on 80 compounds of Cu or Ag, HSE06 missed the measured gap by 0.35 eV on average, and was usually too narrow."}, "notes": ["The change that spin–orbit coupling makes to the gap is from HSE06 made self-consistent with it.", "Coordinates of k are in the reciprocal axes of the conventional cell."], "values": {"band_gap_eV": 1.49, "gap_type": "indirect", "valence_top_at": "Γ", "conduction_bottom_at": "zone-boundary point k = (0.5, 0.5, 0)", "least_direct_gap_eV": 1.54, "least_direct_gap_at": "Γ", "band_gap_with_spin_orbit_eV": 1.46, "least_direct_gap_with_spin_orbit_eV": 1.5}, "structure": {"cell": {"a": 7.983, "b": 11.017, "c": 6.422, "beta": 90.19}, "sites": [["Cs", "8j", 0.1493, 0.329, 0.7481], ["Ag", "2a", 0, 0, 0], ["Au", "2c", 0, 0, 0.5], ["As", "4i", 0.2428, 0, 0.748]], "relaxed_in": "r²SCAN+rVV10", "starting_structure": "a calculated one from the Open Quantum Materials Database"}, "ground_state": {"method": "r²SCAN+rVV10", "program": "dft", "energy_above_hull_meV_per_atom": 0, "band_gap_eV": 1.08, "band_gap_with_spin_orbit_eV": 1.05, "magnetic_order": "none"}, "run_times": {"this_property": ["HSE06 single point with band energies, 2 runs (8 atoms, bands at 1 k-point): 14 s (3×3×3 k-mesh) and 20 s (64 k-points) on 16 vCPUs (Intel Xeon).", "HSE06+SOC single point with band energies (8 atoms, 3×3×3 k-mesh, bands at 1 k-point): 45 s on 16 vCPUs (AMD EPYC).", "Together these used 21 vCPU-minutes."]}}